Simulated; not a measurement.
{"formula": "Ni2InSnO6", "space_group": "R3", "property": "Bader charges", "method": {"name": "r²SCAN+U (U = 2.4 eV on Ni), with Bader's analysis of the density", "program": "our DFT code", "known_error": "In our tests on over 100 crystals, our DFT code's and VASP's mean charges of an element differed by 0.01 e in the median, and by about 0.3 e at most, in perchlorates, where our DFT code's match a calculation with all the electrons."}, "notes": ["A Bader charge is not an oxidation state: in a salt it's usually smaller, and in an alloy it also counts how the atoms share the space.", "Our own script averages the atoms' charges, and gives any maximum of the density on a bond between two like atoms of a non-metal or metalloid to those atoms.", "Electrons between the atoms, as in an electride, count as an atom's unless the density has a maximum there.", "The values leave out spin–orbit coupling.", "The remaining notes are on the crystal's structure and ground state.", "r²SCAN+U can choose the wrong magnetic order, or give one to a crystal that really has none."], "caution": "The crystal's structure or ground state is in some doubt; see the notes after the results.", "values": {"mean_charges_e": {"Ni": 1.39, "In": 1.98, "Sn": 2.53, "O": -1.22}, "mean_basin_volumes_Å3": {"Ni": 8.3, "In": 11.7, "Sn": 10.3, "O": 11.8}}, "structure": {"cell": {"a": 5.208, "c": 13.928}, "sites": [["Ni", "3a", 0, 0, 0], ["Ni", "3a", 0, 0, 0.4967], ["In", "3a", 0, 0, 0.2083], ["Sn", "3a", 0, 0, 0.7015], ["O", "9b", 0.0148, 0.3119, 0.0931], ["O", "9b", 0.0238, 0.6353, 0.263]], "relaxed_in": "r²SCAN+U (U = 2.4 eV on Ni)", "starting_structure": "a calculated one from the Alexandria database"}, "ground_state": {"method": "r²SCAN+U", "program": "our DFT code", "energy_above_hull_meV_per_atom": 54, "magnetic_order": "ferromagnetic", "kind_of_order_is_decided_in_this_method": false}, "notes_on_the_results": {"notes": ["The remaining notes are on the crystal's structure and ground state.", "The magnetic order is undecided, since the lowest states are too close to rank with confidence.", "The gap depends on the order: in r²SCAN+U and on the same k-points, another state, with opposed spins and no net moment, has a gap of 0.50 eV.", "The Ni ions lie on a symmetry axis and, by a rough count from the net moment, may have their d level partly filled, and no run started from a Jahn–Teller distortion that alternates from ion to ion. So r²SCAN+U could have missed a gap that needs such a distortion, or an order of the orbitals or charges.", "The crystal comes out as a metal with its U, which suits insulators: a U favours moments, and an order of charges or orbitals that would open a gap can be missed."]}, "run_times": {"this_property": ["Our DFT code, r²SCAN+U single point with Bader charges (10 atoms, 1,024 k-points, spin-polarised): 60 s on 16 vCPUs (AMD EPYC)."]}}